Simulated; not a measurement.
{"formula": "Ti2AuIn", "space_group": "Pmmn", "property": "magnetic ground state among collinear orders", "method": {"name": "r²SCAN", "program": "dft", "known_error": "On metals with no moment on V to Ni or in an f shell in our tests, it told rightly whether a magnet has a net moment or is an antiferromagnet in 4 of 7, gave moments to 7 of 18 that have no magnetic order, and made weak magnets' moments several times too large. Its competing phases and elements may have used any of our builds. Put on one zero, their energies agreed within 0.13 meV per atom in nine of ten, but about one magnetic run in fifty ended in another state."}, "notes": ["The moments are spins alone, and a site's is that within a sphere whose radius is about 0.4 of its atom's shortest bond.", "The values with spin–orbit coupling rest on a further run, with no atom moved and the spins started along c. All the others leave it out.", "r²SCAN can give a metal moments that are too large, or that the real one lacks, and can choose the wrong order."], "caution": "Some of these results are doubtful; see the notes after them.", "structure": {"origin_choice": 2, "cell": {"a": 4.688, "b": 5.975, "c": 5.143}, "sites": [["Ti", "4e", 0.25, 0.5013, 0.1553], ["Au", "2a", 0.25, 0.25, 0.6683], ["In", "2b", 0.25, 0.75, 0.6555]], "relaxed_in": "r²SCAN", "starting_structure": "a calculated one from the Open Quantum Materials Database"}, "values": {"magnetic_order": "antiferromagnetic", "kind_of_order_is_decided_in_this_method": true, "net_moment_μB_per_formula_unit": 0.0, "site_moments_μB": {"Ti": [1.11, -1.11], "Au": [0.05, -0.05]}, "with_spin_orbit": {"sizes_of_spin_moments_μB": {"Ti": 1.11}}, "without_it_on_the_same_k_points": {"sizes_of_spin_moments_μB": {"Ti": 1.12}}, "list_of_orders": [{"order": "the ground state's order (spins opposed in none of the Ti–Ti pairs at 2.84 Å, none at 2.98 Å, all at 4.24 Å and all at 5.14 Å)", "energy_meV_per_magnetic_atom": -11.8}, {"order": "parallel spins", "energy_meV_per_magnetic_atom": 0}, {"order": "spins opposed in none of the Ti–Ti pairs at 2.84 Å, all at 2.98 Å, none at 4.24 Å and none at 5.14 Å", "energy_meV_per_magnetic_atom": 46}, {"order": "spins opposed in none of the Ti–Ti pairs at 2.84 Å, all at 2.98 Å, none at 4.24 Å and none at 5.14 Å (0.3 to 1.2 μB on Ti)", "energy_meV_per_magnetic_atom": 48}, {"order": "spins opposed in all of the Ti–Ti pairs at 2.84 Å, none at 2.98 Å, all at 4.24 Å and none at 5.14 Å (0.7 μB on Ti)", "energy_meV_per_magnetic_atom": 124}]}, "ground_state": {"method": "r²SCAN", "program": "dft", "energy_above_hull_meV_per_atom": 0}, "notes_on_the_results": {"notes": ["By their coarse meshes of k-points, the list's energies can be several meV off.", "Spins are parallel out to 4.12 Å, and opposed in all of the Ti–Ti pairs at 4.25 Å and in none at 4.69 Å. The spins form (001) layers 1.6 to 3.5 Å apart, two up and two down.", "This is the lowest state found from 18 collinear starts. The list's distances and energies, per Ti, are from rougher runs with fewer k-points, on the structure relaxed from parallel spins. With the two compared states relaxed and with the full k-points, this state lies 14.5 meV per Ti below parallel spins. The list leaves out further states, from +49 up."]}}